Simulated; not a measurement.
{"film": "amorphous In–Ga–Zn oxide (In:Ga:Zn = 2:1:2)", "defect": "one H in an oxygen vacancy", "series": "Single H atoms in oxygen vacancies in amorphous In–Ga–Zn oxide (In:Ga:Zn = 2:1:2), from site to site", "method": "Plane-wave PAW DFT in our DFT code, at the one k-point (¼, ¼, ¼) and at the film's own fixed lattice. r²SCAN found the structures, with the middle of a smooth cutoff at 330 eV in the searches and then at 540 eV. HSE06, DD-PBE0 and HISS are single points at those structures, at 510 eV. DD-PBE0 has 1/ε∞ = 0.265 of exact exchange, by the film's calculated ε∞, and HISS is a double range-separated hybrid. An even number of electrons was relaxed without spin, and then tested for a lower magnetic state in r²SCAN, but in the hybrids only at saddles with a narrow gap. \"HSE06, relaxed\" is no single point, but has each structure converged again in HSE06. At each charge DFT relaxed starting structures about the site, and for a full shell that stayed there a learned potential proposed more. The lowest form at the site was taken, which needn't be the lowest in the cell. Where hops were searched, it then settled, step by step, into any lower minimum that it reaches with its electrons kept, either over less than 0.2 eV or, if that minimum is no hop away, by a way no higher than its lowest hop. Values are for the settled form unless they say otherwise. Only forms with the H on metal were searched, and a hydroxyl beside trapped electrons may lie lower. Further electrons count as the defect's if a metal within 4.2 Å of the H has a good share of them, so their trap may be a new bond beside it. Some starts at −1 moved metals or an O by 1 to 3 Å to make room for one, and how fast such a form arises is unknown. The learned potential followed up only the first round of those starts, and only where that gave a new or lower form. A formation energy has the Fermi level at the conduction edge, counts O from ½O₂ and H from ½H₂ at rest, and has Kumagai and Oba's correction for a charge's images. A level (q/q′) is the Fermi level at which those charges tie. Levels are counted from the same method's conduction edge in the perfect cell, with its atoms at rest, so a negative one is in the gap and a positive one in the band. That edge is at Γ, from a 2×2×2 mesh. Electrons that spread over more than a quarter of the atoms are the band's, and give no value. Atoms' shares and charges, lengths and harmonic wavenumbers are r²SCAN's. A free energy adds the ideal gas and three modes for each atom that comes or goes, and no other change in the film's vibrations or edges. To see whether the glass itself had relaxed, each full shell's form was undone, with any missing O put back in the best of up to 25 holes. A form one hop away wasn't, and may include such a gain. It's the end of one of the lowest few hops, and others may end lower. In, Ga and Zn count as bonded to O within 2.65, 2.35 and 2.5 Å, and to H within 2.45, 2.2 and 2.25. A bond to O is broken or made if it passes that by 0.15 Å on both sides. Coordinates are in Å from the O, the vacant site, the H or the middle of two H.", "film's_making": "The film is modelled by 7 cubic, periodic and stoichiometric cells of 161 atoms, with no surface and no hydrogen of their own. A learned potential cooled each from a melt, at 10 K/ps from 1,900 to 700 K, at no pressure. 1 more of this film's cells was dropped for beginning to crystallise. r²SCAN relaxed the cells to zero pressure, though a cube keeps a shear stress of about 1 GPa, and aged them: it put a vacancy (neutral, and +2) or a proton at each O, or a hydride beside each metal atom, relaxed, undid that and relaxed again, and kept any form that was over 0.04 eV lower with no O–O or metal–metal bond. A wider search can still find lower ones. A sputtered or ALD film isn't made so, and its structure may differ.", "known_errors": "At 34 sites r²SCAN's search was repeated with twice the effort and another seed. Of their 60 forms, 49 kept their energy within 0.05 eV. Seven came out lower, by up to 0.4 eV (about 30% of r²SCAN's gap), and four higher, by up to 0.75. Forms in five compositions were relaxed again in cells eight times as large, in r²SCAN at the lower cutoff and with no new search. Some bare vacancies then gave their electrons to the band, and fell by 0.4 to 1.5 eV (30% of r²SCAN's gap or more), so the small cell can hold forms that a film wouldn't. They were all three neutral ones whose filled level lay within 0.3 eV of the conduction edge, three of 13 from there to 0.7, and seven of nine at +1 within 0.6, but none of 13 deeper forms. With electrons kept at the defect, 39 levels moved by 0.05 eV (root mean square; 4% of that gap), and 81 formation energies by 0.06, but 20 others, in which more than five atoms move over 0.5 Å, by 0.18 (15%). At the same structures, 16 r²SCAN levels differed in VASP by 0.04 eV, and 40 formation energies by 0.07 (root mean squares; 3 and 5% of the gap). From each method's conduction edge, 29 levels lay on average 0.57 eV higher in r²SCAN than in the RPA with G₀W₀'s edge, and 0.40 higher in HSE06 (19 and 14% of G₀W₀'s gap). DD-PBE0's and HISS's differed from the RPA's by 2 and 5% of it (root mean squares), though their gaps are 17% wider. Those tests were made before starts that rearrange the film were added at −1. With about twice the starts, that form's energy then stayed within 0.05 eV at 11 of 16 sites, fell at two, by up to 0.7 eV (about half of r²SCAN's gap), and rose at three, by up to 0.5. In cells eight times as large, 20 forms with two electrons trapped beside one H were relaxed again too. Five of the nine whose filled level lay over r²SCAN's conduction edge or within 0.3 eV of it gave them to the band, but none of 11 deeper ones. With their electrons kept, their levels moved by 0.05 eV (root mean square; 3% of r²SCAN's gap). ", "lab_check": "We found no measured thermodynamic level or formation energy of this defect in an amorphous film, so those and their trends with composition are unchecked. In crystalline ZnO, r²SCAN makes H on an O site a shallow donor, as is observed. Five of hydrogen's harmonic wavenumbers in crystalline ZnO and In₂O₃ were 5.3% from measured ones in r²SCAN (root mean square, with the stretches' anharmonicity taken out), which just misses our bar of 5%. This defect's two were 8% low and 5% high. HSE06's gap of amorphous InGaZnO₄ is 21% under measured ones, and DD-PBE0's and HISS's are 8 to 9% over.", "cell": {"atoms": "In28 Ga14 Zn28 O91", "side_Å": 12.74, "film's_density_g/cm³": 6.03}, "site": "cell 1, site 77 (In3), an O that was chosen at random, apart from its cell's others", "that_O_in_the_perfect_film": {"its_metals_(and_how_many_O_each_has)": "In at 2.07 Å (5 O), In at 2.09 Å (5 O), In at 2.20 Å (6 O)", "Bader_charge_e": -1.28, "electron's_potential_energy_over_the_mean_at_O_eV": 0.34, "atoms_within_3.5_Å_xyz": "O 0.00 0.00 0.00; In -1.36 0.95 1.24; In 2.04 0.45 0.11; In 0.14 -2.06 -0.78; O 2.16 -1.32 -1.05; O -1.59 -1.26 -1.99; O 1.81 2.38 -0.73; O 2.00 0.66 2.26; O -1.01 -0.53 2.94; O -3.12 0.06 0.59; In -1.30 0.63 -2.86; O -1.22 -3.09 0.38; O 0.77 0.80 -3.19"}, "cell's_gap_eV": {"r²SCAN": 1.28, "HSE06": 2.4, "DD-PBE0": 3.24, "HISS": 3.3, "HSE06, relaxed": 2.45}, "calculated_static_permittivity_in_the_correction": 13.2, "charges": [{"charge": "+1", "starting_structures": "24", "hydrogen_is": "H on metal", "hydrogen": [{"nearest_O_Å": 2.755, "its_metals": "In at 1.83 Å (4 O), In at 2.10 Å (4 O)", "Bader_charge_e": -0.46}], "from_the_chosen_site_Å": 0.54, "film's_change": {"furthest_move": "In by 0.37 Å"}, "atoms_within_3.5_Å_xyz": "H 0.00 0.00 0.00; In -1.34 0.55 1.12; In 2.10 -0.03 -0.02; O 1.84 1.85 -0.87; O 1.96 -1.77 -1.12; O 2.01 0.14 2.09; O -1.42 -1.75 -2.04; O -0.95 -1.03 2.77; O -3.04 -0.41 0.46; In 0.22 -2.93 -1.04; O -0.52 1.68 2.72; In -1.31 0.13 -3.04; Ga 0.55 2.64 -1.98; O -1.16 2.13 -2.37; O 0.77 0.30 -3.31; Zn 1.44 2.03 2.44; O -2.20 2.58 0.78", "H's_wavenumbers_cm⁻¹": [1467, 729, 560], "formation_energy_eV": {"r²SCAN": 2.82, "HSE06": 2.78, "DD-PBE0": 3.15, "HISS": 3.32, "HSE06, relaxed": 2.81}, "of_which_the_images'_correction_in_r²SCAN_eV": 0.11, "a_lower_form_one_hop_away": {"hop": "from H on metal to a hydroxyl", "barrier_in_r²SCAN_eV": 1.27, "formation_energy_eV": {"r²SCAN": 2.58, "HSE06": 2.46, "DD-PBE0": 2.85, "HISS": 3.12, "HSE06, relaxed": 2.5}}, "to_add_for_a_free_energy_eV": {"for its O, against 0.2 bar of O₂": {"100 °C": -0.38}, "for its H, against 0.05 bar of H₂": {"100 °C": 0.28}, "note": "Those two gases can't be in equilibrium together. In H₂, water sets a far lower potential for O, which wasn't calculated."}}, {"charge": "0", "starting_structures": "5, of which 5 gave electrons to the conduction band", "no_form": "r²SCAN found none here, and the hybrids weren't tried."}, {"charge": "−1", "starting_structures": "66, of which 41 gave electrons to the conduction band, 1 trapped their charge elsewhere in the film and 4 went to another place or bonding", "hydrogen_is": "H on metal", "hydrogen": [{"nearest_O_Å": 2.675, "its_metals": "In at 1.74 Å (4 O)", "Bader_charge_e": -0.43}], "trapped_electrons": {"of_the_highest_filled_level": "In with 4 O has 24% (and gains 0.76 e), In with 4 O has 12% (and gains 0.40 e)", "closest_of_those_metals": "In–In at 2.87 Å, against 3.27 in the perfect film"}, "from_the_chosen_site_Å": 1.08, "film's_change": {"furthest_move": "O by 1.01 Å", "move_over_0.5_Å": "3 O and 1 Ga", "bonds_broken": "2 In–O and 1 Ga–O", "bonds_made": "2 In–O and 1 Ga–O"}, "atoms_within_3.5_Å_xyz": "H 0.00 0.00 0.00; In -1.05 0.13 1.38; Ga 0.91 1.64 -1.70; In 2.50 -0.89 0.28; O 2.39 1.05 -0.60; O -0.93 1.62 -2.11; O 1.00 -0.12 -2.76; In -1.11 -0.36 -2.71; O -1.17 -2.20 -1.68; In 0.63 -2.96 -0.38; O -2.78 -0.99 0.86; O -1.98 2.10 1.13; O 0.69 3.11 -0.50; O -0.22 1.26 3.00; O 2.34 -0.36 2.46; O -0.55 -1.48 3.06", "H's_wavenumbers_cm⁻¹": [1743, 556, 498], "trapped_electrons'_Kohn–Sham_level_eV": {"r²SCAN": -0.54, "HSE06": -1.19, "DD-PBE0": -1.96, "HISS": -1.75, "HSE06, relaxed": -1.23}, "formation_energy_eV": {"r²SCAN": 4.81, "HSE06": 4.37, "DD-PBE0": 4.02, "HISS": 4.33, "HSE06, relaxed": 4.33}, "of_which_the_images'_correction_in_r²SCAN_eV": 0.09, "to_add_for_a_free_energy_eV": {"for its O, against 0.2 bar of O₂": {"100 °C": -0.38}, "for its H, against 0.05 bar of H₂": {"100 °C": 0.28}, "note": "Those two gases can't be in equilibrium together. In H₂, water sets a far lower potential for O, which wasn't calculated."}}], "level_(+1/−1)_from_the_conduction_edge_eV": {"r²SCAN": 0.99, "HSE06": 0.79, "DD-PBE0": 0.44, "HISS": 0.5, "HSE06, relaxed": 0.76}, "that_level_with_the_lower_forms_one_hop_away_eV": {"r²SCAN": 1.12, "HSE06": 0.95, "DD-PBE0": 0.59, "HISS": 0.6, "HSE06, relaxed": 0.91}, "stable_charge_at_the_conduction_edge,_before_any_hop": {"r²SCAN": "+1", "HSE06": "+1", "DD-PBE0": "+1", "HISS": "+1", "HSE06, relaxed": "+1"}, "those_methods_agree_on_it": true, "formation_energy_of_this_site's_vacancy_with_no_H,_before_any_settling_elsewhere,_by_charge_eV": {"+2": {"r²SCAN": 3.55, "HSE06": 3.76, "DD-PBE0": 4.51, "HISS": 4.88, "HSE06, relaxed": 3.8}, "0": {"r²SCAN": 3.35, "HSE06": 3.08, "DD-PBE0": 3.12, "HISS": 3.49, "HSE06, relaxed": 3.08}}, "energy_of_filling_it_from_H₂,_for_each_H,_with_electrons_at_the_conduction_edge_eV": {"from charge 0 to +1": {"r²SCAN": -0.53, "HSE06": -0.3, "DD-PBE0": 0.02, "HISS": -0.16, "HSE06, relaxed": -0.27}, "from charge +2 to +1": {"r²SCAN": -0.73, "HSE06": -0.98, "DD-PBE0": -1.36, "HISS": -1.55, "HSE06, relaxed": -0.99}}, "note_on_the_runs": "A run of rough relaxations has up to four, with the time of all and the steps of the longest.", "run_times": ["rough r²SCAN relaxations of a search, in our DFT code, 11 runs (161 atoms): 50 to 297 s each on 8 vCPUs (AMD EPYC).", "relaxations with a learned potential, and not DFT, 2 runs (161 atoms): 6 s each on one shared H100.", "rough r²SCAN relaxations of a search, in our DFT code, 27 runs (161 atoms): 203 to 2,717 s each on 4 vCPUs (AMD EPYC, Intel Xeon).", "r²SCAN relaxation and single point, in our DFT code, 2 runs (161 atoms): 136 to 147 s each on 8 vCPUs (AMD EPYC).", "single points in HSE06, DD-PBE0, HISS, with the search for lower states, in our DFT code, 2 runs (161 atoms): 40 to 44 s each on one H200.", "HSE06 relaxation and single point, in our DFT code, 2 runs (161 atoms): 23 to 26 s each on one H200.", "r²SCAN force constants by finite differences, in our DFT code, 3 runs (161 atoms): 143 to 244 s each on 8 vCPUs (AMD EPYC, Intel Xeon).", "single points in HSE06, DD-PBE0, HISS, with the search for lower states, in our DFT code (161 atoms): 1,256 s on 16 vCPUs (Intel Xeon).", "HSE06 relaxation and single point, in our DFT code (161 atoms): 764 s on 16 vCPUs (Intel Xeon).", "the molecule O₂ in each method, in our DFT code (2 atoms): 48 s on one H200.", "the molecule H₂ in each method, in our DFT code (2 atoms): 104 s on one H200.", "rough r²SCAN relaxations of a search, in our DFT code (161 atoms): 8 s on one H200.", "r²SCAN relaxation and single point, in our DFT code (161 atoms): 17 s on one H200.", "single points in r²SCAN, HSE06, DD-PBE0, HISS, with the search for lower states, in our DFT code (161 atoms): 134 s on one H200.", "single points in HSE06, with the search for lower states, in our DFT code (161 atoms): 34 s on one H200."]}